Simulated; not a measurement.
{"formula": "Ba2GdO3Br", "space_group": "P4/nmm", "property": "electric field gradients and quadrupole couplings", "method": {"name": "r²SCAN", "program": "dft", "known_error": "In our tests on 74 crystals, none a known magnet or with a U, 83 quadrupole couplings lay typically 10% from the measured ones, but small ones can be far off, and in four salts with nearly degenerate d orbitals Fe's Mössbauer splittings were mostly 1.6 to 3 times too large."}, "notes": ["The gradients are for atoms at rest. Vzz is the tensor's principal value of largest size. A coupling is the size of eQVzz/h, for the isotope's tabulated quadrupole moment Q (Stone, IAEA, INDC(NDS)-0833, 2021). A site's number counts its element's sites in the structure's order.", "Spin–orbit coupling is left out, which can move the gradients at and beside Gd. In our tests it moved some heavy elements' by next to nothing, and Bi's in Bi₂Se₃ by over half.", "The gradient at Gd is less sure than the known error says: in our tests on three metals, Gd's was 0.4 to 1.6 times the measured one.", "The gradients are those of the magnetic state, whose order, uneven filling of the orbitals or slight distortion can give a site a gradient or an asymmetry that the structure's symmetry forbids. Where it makes a site's atoms differ, the largest is given. An NQR line leaves out the hyperfine field of that order, which would split it.", "The remaining notes are on the crystal's structure and ground state.", "The gap in r²SCAN is typically 20 to 30% too narrow, by our tests.", "r²SCAN can choose the wrong magnetic order, or give one to a crystal that really has none."], "values": {"sites": {"Ba1": {"Vzz_1e21_V_per_m2": -14.6, "asymmetry": 0.0, "isotope": "137Ba", "quadrupole_coupling_size_MHz": 83.4, "highest_NQR_line_MHz": 41.7}, "Ba2": {"Vzz_1e21_V_per_m2": 2.19, "asymmetry": 0.0, "isotope": "137Ba", "quadrupole_coupling_size_MHz": 12.5, "highest_NQR_line_MHz": 6.24}, "Gd": {"Vzz_1e21_V_per_m2": 24.0, "asymmetry": 0.0, "isotope": "155Gd", "quadrupole_coupling_size_MHz": 737, "highest_NQR_line_MHz": 368}, "O1": {"Vzz_1e21_V_per_m2": -4.34, "asymmetry": 0.0, "isotope": "17O", "quadrupole_coupling_size_MHz": 2.69, "highest_NQR_line_MHz": 0.807}, "O2": {"Vzz_1e21_V_per_m2": -2.99, "asymmetry": 0.32, "isotope": "17O", "quadrupole_coupling_size_MHz": 1.85, "highest_NQR_line_MHz": 0.544}, "Br": {"Vzz_1e21_V_per_m2": 2.3, "asymmetry": 0.0, "Vzz_axis": "along c (along its bonds to Ba and Gd)", "isotope": "79Br", "quadrupole_coupling_size_MHz": 17.1, "highest_NQR_line_MHz": 8.57}}}, "structure": {"origin_choice": 2, "cell": {"a": 4.468, "c": 15.28}, "sites": [["Ba", "2c", 0.25, 0.25, 0.0924], ["Ba", "2c", 0.25, 0.25, 0.3426], ["Gd", "2c", 0.25, 0.25, 0.7883], ["O", "2c", 0.25, 0.25, 0.9307], ["O", "4f", 0.75, 0.25, 0.2348], ["Br", "2c", 0.25, 0.25, 0.5758]], "relaxed_in": "r²SCAN", "starting_structure": "a guess, made by putting other elements into another crystal's structure, and relaxing or resizing it with learned potentials"}, "ground_state": {"method": "r²SCAN", "program": "dft", "energy_above_hull_meV_per_atom": 5, "magnetic_order": "antiferromagnetic"}, "notes_on_the_results": {"notes": ["By Löwdin's projections, Br's p orbital along the axis of Vzz holds 1.79 electrons, and the two across it 1.81 each on average. These counts move charge from anions to cations, so they compare only between sites with like neighbours, and to about 0.03 electron. In our tests an imbalance of under 0.2 electron followed the gradient poorly."]}, "run_times": {"this_property": ["r²SCAN single point with electric field gradients (28 atoms, 72 k-points, spin-polarised): 70 s on 16 vCPUs (Intel Xeon).", "r²SCAN single point (28 atoms, 72 k-points, spin-polarised): 82 s on 16 vCPUs (Intel Xeon).", "Together these used 41 vCPU-minutes."]}}